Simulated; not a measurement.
{"formula": "SrPd4Au2", "space_group": "I4/mmm", "property": "band gap", "method": {"name": "HSE06, without phonons or spin–orbit coupling", "program": "dft", "known_error": "In our tests HSE06 closed several narrow gaps, of up to 0.3 eV, and an optical one of 0.75 eV. A zero can also be false where the real crystal has a lower symmetry."}, "values": {"band_gap_eV": 0.0, "band_gap_with_spin_orbit_eV": null}, "structure": {"cell": {"a": 6.884, "c": 5.414}, "sites": [["Sr", "2a", 0, 0, 0], ["Pd", "8h", 0.3018, 0.3018, 0], ["Au", "4d", 0, 0.5, 0.25]], "relaxed_in": "r²SCAN", "starting_structure": "a calculated one from the Alexandria database"}, "ground_state": {"method": "r²SCAN", "program": "dft", "energy_above_hull_meV_per_atom": 77, "band_gap_eV": 0.0, "band_gap_with_spin_orbit_eV": 0.0, "magnetic_order": "none"}, "notes_on_the_results": {"notes": ["HSE06 with spin–orbit coupling wasn't run, since so plain a metal would have no gap with it either."]}, "run_times": {"this_property": ["HSE06 single point with band energies (7 atoms, 5×5×5 k-mesh, bands at 7 k-points): 34 s on 16 vCPUs (Intel Xeon)."]}}